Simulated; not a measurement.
{"material": "amorphous Si₈₃B₁₁P₆ oxide", "family": "silicate glasses and oxynitrides", "design": {"base": "Si", "second": "B", "second_percent": 11, "third": "P", "third_percent": 6, "fourth": null, "fourth_percent": 0, "nitrogen": 0}, "nominal_atomic_percent": {"B": 3.7, "O": 66.39, "P": 2.02, "Si": 27.9}, "method": "One cell of this glass, which learned potentials quenched from the melt and DFT then relaxed. One cell's values scatter about the glass's. Springs kept the hot anions from pairing. So fast a quench leaves more disorder than a real glass has, and the composition may really crystallise or unmix. VASP then calculated the cells in r²SCAN+rVV10 at one k-point, without spin. A cell counts as relaxed if no force is over 0.15 eV/Å. A learned potential proposes how the ions follow a strain or a field, and directions in which it slides are pinned. That can leave one cell's modulus a fifth too high. The moduli are Voigt's averages, an upper bound. Neighbours are counted within 1.32 times the cation's usual distance to its three nearest anions, and their means are over the cations. The mean bond length averages each kind of bond's median. The formation energy is from the elements' crystals and molecules, whose runs had their own cutoff and k-meshes, with no correction. The electrons' responses are plain r²SCAN's. The spectrum is of independent electrons on a finer mesh, with the empty bands raised by HSE06's shift. Tauc's line is fitted where α is 30,000 to 200,000 per cm, and no gap is given where it ends well below the cells' lowest transitions. The index is at 633 nm, from ε∞ in a finite field, with that spectrum's dispersion.", "check_against_measurements": {"summary": "Against measurements on dense films and bulk glasses of oxides and oxynitrides, this method's mean error, and its root-mean-square error in a change, were: density 1% low and 5% (45 cases); Young's modulus 18% low and 21% (29 cases); index 1% high and 3% (34 cases); dielectric constant κ 3% low and 37% (76 cases); Tauc gap 13% low and 23% (31 cases, and 1 with no value). Over amorphous materials of all sorts, they were 1% high and 2% for 50 bond lengths, and 1% high and 13% for 53 coordination numbers. No formation energy or thermal conductivity was compared.", "properties": {"density": {"bar": "met", "least_change_taken_as_resolved": "12%"}, "Young's modulus": {"bar": "missed, with an error in a change of 21% (23% among films), against a bar of 11% and 64% for predicting no change", "least_change_taken_as_resolved": "26%"}, "refractive index": {"bar": "missed, with an error in a change of 4.1% among films, against a bar of 3.5% and 19% for predicting no change", "least_change_taken_as_resolved": "7%"}, "dielectric constant κ": {"bar": "missed, with an error in a change of 37% (45% among films), against a bar of 15% and 90% for predicting no change", "least_change_taken_as_resolved": "57%"}, "Tauc gap": {"bar": "missed, with an error in a change of 23%, against a bar of 9% and 39% for predicting no change", "least_change_taken_as_resolved": "26%"}, "mean bond length": {"bar": "missed, with an error in a change of 2.7% among films, against a bar of 2% and 22% for predicting no change", "least_change_taken_as_resolved": "4%"}, "mean coordination number": {"bar": "missed, with an error in a change of 13% (15% among films), against a bar of 10% and 69% for predicting no change", "least_change_taken_as_resolved": "17%"}}}, "atoms_in_the_cell": {"B": 2, "O": 66, "P": 2, "Si": 29}, "density_g_per_cm3": 2.197, "youngs_modulus_gpa": 52.762, "mean_coordination": 3.939, "mean_bond_length_angstrom": 1.607, "formation_energy_ev_per_atom": -2.856, "bulk_modulus_gpa": 35.277, "shear_modulus_gpa": 21.092, "failures": [], "structure_from_the_learned_potential": {"cubic_cell_side_angstrom": 11.452, "positions_angstrom": {"B": [[6.958, 7.775, 7.385], [3.323, 4.546, 1.144]], "O": [[4.649, 0.519, 8.756], [1.474, 8.394, 7.8], [8.966, 2.443, 8.239], [4.488, 4.4, 4.079], [7.486, 1.034, 4.517], [4.602, 0.995, 1.645], [9.101, 9.076, 1.308], [8.916, 0.159, 0.895], [8.115, 7.809, 3.443], [6.372, 2.349, 8.692], [8.335, 4.643, 11.424], [6.317, 5.162, 1.967], [6.103, 6.945, 8.044], [6.359, 8.704, 1.697], [10.895, 0.734, 7.766], [7.419, 8.934, 7.978], [5.814, 8.742, 4.215], [1.556, 7.045, 3.46], [2.601, 3.898, 5.999], [9.361, 0.123, 9.77], [4.972, 4.91, 6.64], [4.729, 4.887, 9.192], [4.061, 7.499, 2.898], [1.449, 11.088, 8.655], [1.282, 10.94, 4.44], [10.476, 3.562, 1.105], [6.867, 0.528, 10.514], [6.401, 2.644, 1.12], [8.152, 0.107, 7.581], [2.428, 4.97, 2.066], [8.943, 5.135, 2.481], [9.965, 0.537, 5.222], [2.923, 6.681, 9.311], [4.693, 2.014, 10.816], [11.163, 10.612, 2.137], [4.202, 9.941, 2.127], [2.93, 8.983, 4.779], [7.398, 2.923, 6.264], [0.262, 2.638, 5.589], [6.351, 6.109, 4.365], [7.372, 7.564, 6.098], [8.85, 2.292, 10.901], [0.58, 1.717, 9.838], [3.888, 3.294, 1.36], [11.409, 6.033, 1.484], [7.913, 6.908, 0.872], [8.019, 10.101, 5.595], [1.995, 4.321, 9.789], [8.814, 10.636, 3.267], [3.658, 5.291, 0.066], [1.595, 8.771, 10.122], [3.787, 0.052, 4.061], [0.5, 4.19, 7.68], [0.118, 4.667, 3.392], [0.002, 1.474, 3.283], [10.622, 4.163, 10.021], [3.666, 9.67, 8.573], [3.214, 11.039, 6.488], [1.693, 1.839, 7.546], [5.748, 10.54, 6.908], [2.103, 0.211, 2.061], [9.379, 2.885, 4.396], [3.288, 6.401, 5.279], [6.906, 3.518, 3.822], [7.201, 4.648, 8.143], [0.338, 6.313, 9.253]], "P": [[0.784, 1.042, 8.561], [5.007, 2.298, 0.883]], "Si": [[10.661, 1.911, 4.632], [8.441, 0.757, 10.949], [7.341, 10.272, 7.054], [7.891, 8.162, 1.854], [6.945, 7.595, 4.55], [8.581, 11.306, 4.68], [1.489, 7.419, 9.15], [5.688, 1.317, 9.699], [5.989, 4.79, 3.527], [4.349, 10.824, 7.656], [9.608, 3.656, 11.182], [0.764, 0.071, 2.98], [9.567, 10.509, 1.866], [2.06, 9.603, 8.774], [0.481, 4.671, 9.236], [2.793, 10.594, 4.985], [1.123, 5.751, 2.607], [7.806, 5.372, 1.309], [7.804, 2.606, 4.747], [10.485, 4.794, 2.152], [5.736, 5.356, 8.001], [3.823, 4.882, 5.501], [5.111, 8.747, 2.72], [2.973, 7.496, 4.125], [1.291, 3.202, 6.675], [7.521, 3.087, 7.848], [3.337, 5.253, 9.935], [3.661, 11.419, 2.447], [9.364, 0.864, 8.339]]}}, "structure_relaxed_by_dft": {"cubic_cell_side_angstrom": 11.388, "positions_angstrom": {"B": [[6.928, 7.732, 7.367], [3.303, 4.544, 1.153]], "O": [[4.579, 0.575, 8.686], [1.451, 8.399, 7.79], [8.975, 2.427, 8.165], [4.428, 4.367, 4.06], [7.462, 0.995, 4.39], [4.635, 1.023, 1.653], [9.096, 8.977, 1.261], [8.818, 0.124, 0.9], [8.083, 7.741, 3.406], [6.38, 2.341, 8.666], [8.25, 4.589, 11.338], [6.214, 5.134, 1.936], [6.075, 6.905, 8.033], [6.347, 8.713, 1.689], [10.879, 0.666, 7.745], [7.366, 8.909, 7.942], [5.794, 8.7, 4.205], [1.523, 7.028, 3.432], [2.583, 3.879, 6.003], [9.296, 0.074, 9.711], [4.955, 4.885, 6.609], [4.742, 4.819, 9.164], [4.044, 7.459, 2.872], [1.5, 11.064, 8.745], [1.262, 10.893, 4.367], [10.362, 3.496, 1.135], [6.785, 0.482, 10.451], [6.419, 2.651, 1.082], [8.106, 0.127, 7.517], [2.389, 4.945, 2.065], [8.836, 5.107, 2.461], [9.909, 0.539, 5.215], [2.924, 6.611, 9.181], [4.661, 2.041, 10.766], [11.157, 10.569, 2.016], [4.172, 9.91, 2.134], [2.921, 8.95, 4.748], [7.338, 2.823, 6.214], [0.284, 2.593, 5.562], [6.305, 6.069, 4.339], [7.346, 7.5, 6.08], [8.779, 2.242, 10.81], [0.512, 1.74, 9.82], [3.921, 3.316, 1.383], [11.299, 5.984, 1.459], [7.81, 6.858, 0.827], [7.966, 10.03, 5.548], [1.988, 4.274, 9.729], [8.881, 10.506, 3.255], [3.612, 5.29, 0.067], [1.651, 8.689, 10.123], [3.771, 0.096, 4.06], [0.455, 4.164, 7.645], [0.08, 4.65, 3.396], [11.361, 1.479, 3.23], [10.55, 4.142, 9.997], [3.683, 9.62, 8.543], [3.139, 10.989, 6.467], [1.697, 1.839, 7.564], [5.7, 10.518, 6.85], [2.127, 0.294, 2.024], [9.323, 2.883, 4.366], [3.256, 6.377, 5.257], [6.835, 3.482, 3.782], [7.208, 4.622, 8.058], [0.336, 6.283, 9.227]], "P": [[0.788, 1.043, 8.571], [5.017, 2.32, 0.886]], "Si": [[10.6, 1.903, 4.602], [8.361, 0.711, 10.88], [7.288, 10.229, 7.001], [7.858, 8.105, 1.819], [6.923, 7.545, 4.533], [8.558, 11.213, 4.628], [1.494, 7.377, 9.103], [5.639, 1.325, 9.643], [5.921, 4.758, 3.502], [4.305, 10.791, 7.606], [9.527, 3.602, 11.126], [0.771, 0.102, 2.905], [9.556, 10.415, 1.815], [2.082, 9.565, 8.792], [0.466, 4.639, 9.204], [2.758, 10.556, 4.951], [1.08, 5.728, 2.591], [7.704, 5.324, 1.275], [7.746, 2.564, 4.686], [10.38, 4.754, 2.155], [5.732, 5.317, 7.966], [3.793, 4.86, 5.488], [5.093, 8.714, 2.707], [2.946, 7.464, 4.095], [1.279, 3.178, 6.665], [7.516, 3.056, 7.785], [3.334, 5.207, 9.866], [3.668, 0.014, 2.442], [9.338, 0.838, 8.287]]}}, "run_times": ["melt and quench on the learned potential PET-MAD-S 1.6 (with VASP's single points, to correct its pressure), 6 runs (99 to 101 atoms): 5,844 to 6,257 s each on 4 vCPUs (AMD EPYC).", "r²SCAN+rVV10 relaxation in VASP, 6 runs (99 to 101 atoms): 256 to 449 s each on 16 vCPUs (AMD EPYC, Intel Xeon).", "r²SCAN response to a field in VASP, 4 runs (101 atoms): 1,141 to 1,500 s each on 16 vCPUs (AMD EPYC).", "r²SCAN response to a field in VASP (again, by damped steps, as the Born charges had missed their sum rule), 4 runs (101 atoms): 1,635 to 6,143 s each on 16 vCPUs (AMD EPYC).", "r²SCAN+rVV10 force constants in VASP, 4 runs (101 atoms): 391 to 1,059 s each on 16 vCPUs (AMD EPYC, Intel Xeon).", "r²SCAN+rVV10 elastic constants in VASP, 6 runs (99 to 101 atoms): 645 to 1,046 s each on 16 vCPUs (AMD EPYC, Intel Xeon).", "HSE06 levels in VASP, 4 runs (101 atoms): 145 to 308 s each on 16 vCPUs (AMD EPYC, Intel Xeon).", "r²SCAN optical spectrum in VASP, 4 runs (101 atoms): 370 to 1,169 s each on 16 vCPUs (AMD EPYC, Intel Xeon)."]}